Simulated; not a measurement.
{"formula": "WFePd6", "space_group": "P4/mmm", "property": "Bader charges", "method": {"name": "r²SCAN, with Bader's analysis of the density", "program": "our DFT code", "known_error": "In our tests on over 100 crystals, our DFT code's and VASP's mean charges of an element differed by 0.01 e in the median, and by about 0.3 e at most, in perchlorates, where our DFT code's match a calculation with all the electrons."}, "notes": ["A Bader charge is not an oxidation state: in a salt it's usually smaller, and in an alloy it also counts how the atoms share the space.", "Our own script averages the atoms' charges, and gives any maximum of the density on a bond between two like atoms of a non-metal or metalloid to those atoms.", "Electrons between the atoms, as in an electride, count as an atom's unless the density has a maximum there.", "The values leave out spin–orbit coupling.", "The remaining notes are on the crystal's structure and ground state.", "r²SCAN puts the magnetic metals Cr, Fe and Co too low in energy beside many of their compounds, so one that has been made can seem unstable, most of all where that element is among its competing phases.", "r²SCAN can give a metal moments that are too large, or that the real one lacks, and can choose the wrong order."], "caution": "The crystal's structure or ground state is in some doubt; see the notes after the results.", "structure": {"cell": {"a": 3.884, "c": 7.778}, "sites": [["W", "1a", 0, 0, 0], ["Fe", "1b", 0, 0, 0.5], ["Pd", "1c", 0.5, 0.5, 0], ["Pd", "1d", 0.5, 0.5, 0.5], ["Pd", "4i", 0, 0.5, 0.2454]], "relaxed_in": "r²SCAN", "starting_structure": "a calculated one from the Alexandria database"}, "values": {"mean_charges_e": {"W": 1.15, "Fe": 0.75, "Pd": -0.32}, "mean_basin_volumes_Å3": {"W": 13.8, "Fe": 11.4, "Pd": 15.4}}, "ground_state": {"method": "r²SCAN", "program": "our DFT code", "energy_above_hull_meV_per_atom": 59, "magnetic_order": "antiferromagnetic"}, "notes_on_the_results": {"notes": ["The remaining notes are on the crystal's structure and ground state.", "In its magnetic order, a distortion strains the crystal by up to 0.6%, which is averaged out in the structure that is given."]}, "run_times": {"this_property": ["Our DFT code, r²SCAN single point with Bader charges (16 atoms, 400 k-points, spin-polarised): 95 s on 16 vCPUs (Intel Xeon)."]}}